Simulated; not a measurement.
{"formula": "TiCuZn2", "space_group": "F-43m", "property": "Bader charges", "method": {"name": "r²SCAN, with Bader's analysis of the density", "program": "our DFT code", "known_error": "In our tests on over 100 crystals, our DFT code's and VASP's mean charges of an element differed by 0.01 e in the median, and by about 0.3 e at most, in perchlorates, where our DFT code's match a calculation with all the electrons."}, "notes": ["Sites are numbered by element in the order of the structure's list, and are given only where an element's atoms differ by 0.05 e or more.", "A Bader charge is not an oxidation state: in a salt it's usually smaller, and in an alloy it also counts how the atoms share the space.", "Our own script averages the atoms' charges, and gives any maximum of the density on a bond between two like atoms of a non-metal or metalloid to those atoms.", "Electrons between the atoms, as in an electride, count as an atom's unless the density has a maximum there."], "values": {"mean_charges_e": {"Ti": 1.29, "Cu": -0.7, "Zn": -0.29}, "charges_of_unlike_sites_e": {"Zn1": -0.11, "Zn2": -0.47}, "mean_basin_volumes_Å3": {"Ti": 10.6, "Cu": 15.1, "Zn": 14.4}}, "structure": {"cell": {"a": 6.021}, "sites": [["Ti", "4a", 0, 0, 0], ["Cu", "4c", 0.25, 0.25, 0.25], ["Zn", "4b", 0.5, 0.5, 0.5], ["Zn", "4d", 0.75, 0.75, 0.75]], "relaxed_in": "r²SCAN", "starting_structure": "a calculated one from the Open Quantum Materials Database"}, "ground_state": {"method": "r²SCAN", "program": "our DFT code", "energy_above_hull_meV_per_atom": 52, "magnetic_order": "none"}, "run_times": {"this_property": ["Our DFT code, r²SCAN single point with Bader charges (4 atoms, 16×16×16 k-mesh): 15 s on 4 vCPUs (AMD EPYC)."]}}